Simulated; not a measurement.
{"step": "MoO2Br2* + BH2* → MoO2Br* + BH2Br*", "face": "Mo(110)", "about": "Part of a network of reactions for the thermal atomic layer deposition of Mo on itself. The slab was cut from the crystal at rev-vdW-DF2's lattice (a = 3.149 Å), and is 6.7 Å thick, with its lowest 50% of atoms held. In rev-vdW-DF2's tests of this slab with Cl, CO and an adatom, a finer k-mesh than the energies' moved an energy of adsorption by up to 0.03 eV (1.5%), a wider cell (where the site was the same) by 0.02 eV (0.8%), and more held layers by 0.02 eV (0.9%), where the percentages are of those energies' mean size. ", "method": "Plane-wave PAW DFT in our DFT code. rev-vdW-DF2 made the structures and vibrations, from starts that learned potentials proposed, and r²SCAN+rVV10, optB88-vdW and RPBE are single points on those structures. optB88-vdW is close kin to rev-vdW-DF2, so their agreement shows little, and RPBE has no dispersion, so it binds large fragments too weakly. A star marks what is adsorbed. Each fragment is alone in its cell on a clean face, where a film that grows is crowded and rough. Energies are electronic, with no zero-point energy unless they say so. The slab is Mo64, with its lowest 32 atoms held, in a cell of 1.12 nm² by 22.5 Å, with a dipole correction. Its k-mesh is 2×2 shifted for structures and 3×3 for energies, which are extrapolated from a Gaussian smearing of 0.2 eV. Each energy had a search for lower electronic states. rev-vdW-DF2's also tested for a magnet, and the other methods have spin only where it found one. Wavenumbers are with the slab held still, so by the reduced mass the stretch of a bond to one of its atoms is too low, by up to about half where that atom is much the lighter. Reactants and products are each at their lowest found, and apart, from runs that aren't among those timed here. For a metal complex that any cycle doses, a whole silane, H2, O2, O3 and N2O, that is only among the forms in which it lands from the gas. Atoms count as bonded within 1.22 times the sum of their covalent radii plus 0.1 Å, and hollows of different stacking aren't told apart.", "search": "The learned potential PET-MAD began 18 scans and 40 guesses with the bonds half made, and refined the lowest, which it also tried at 24 other places. Another learned potential climbed from 32 copies of the lowest tops. DFT tried 4 of the lowest paths, and a lower one may exist. Moves between sites and conformers are taken to be faster than the step. One calculator jumped between all these structures, which is the likely cause of any warning on its trajectory's energy.", "known_errors": ["Against 15 barriers of small molecules on Ru, Rh, Ir and NiAl, derived from measurements (three are those of functionals that match molecular beams, one of them RPBE), the mean absolute error was 0.41 eV (46% of the mean size) in rev-vdW-DF2, 0.50 (55%) in r²SCAN+rVV10, 0.35 (39%) in optB88-vdW and 0.16 (18%) in RPBE. On average rev-vdW-DF2 put the 7 from the gas 0.56 eV (77%) too low, the 5 splittings on the surface 0.29 eV (31%) too low and the 3 recombinations 0.28 eV (22%) too high. In rev-vdW-DF2, 29 differences between them of over 0.2 eV (0.87 on average) were 58% off, and 86% had the right sign. So rev-vdW-DF2 missed our pass mark (0.2 eV and 25%, with differences under 50% off and 85% right in sign). RPBE met it. Trends between faces are barely tested. No measured case had a halogen, a precursor or a large ligand, or was on Mo or a silicide.", "In all 26 whole reactions that were checked against tabulated enthalpies (of metal halides, carbonyls and RuO₄), all four methods put the way from the gaseous precursor to the film too far uphill, by a mean 1.6 to 1.9 eV a molecule (47% to 57% of the mean size). Their spread doesn't show this error, and how it's shared among the steps is unknown.", "A random 162 steps were searched again on PET-MAD alone, about three times as hard and from another seed. In rev-vdW-DF2 its top was over 0.1 eV lower (about 14% of a typical barrier) in 24, and that much higher in 11. Only 10 of the lower ones were converged saddles that lead to the products, and those were at most 0.5 eV lower.", "As a test of the program alone, VASP made r²SCAN+rVV10 single points on the same structures for 1099 steps of smaller fragments without spin. Its barriers differed from our DFT code's by a mean 0.004 eV (0.6% of their mean size), and by at most 0.03."], "outcome": "The top is a saddle that was converged on DFT's forces, with a negative curvature along its mode. DFT relaxations from its two sides gave the structures before and after it. Those could stop at 0.05 eV/Å, so either may be a shelf and no true minimum.", "top_above_the_reactants_eV": {"rev-vdW-DF2": 1.07, "r²SCAN+rVV10": 1.11, "optB88-vdW": 1.04, "RPBE": 1.03, "range": "0.08 eV, 8% of their mean size (0.07 eV without RPBE)"}, "reaction_energy_eV": {"rev-vdW-DF2": 0.84, "r²SCAN+rVV10": 0.93, "optB88-vdW": 0.79, "RPBE": 0.64, "range": "0.29 eV, 36% of their mean size (0.14 eV without RPBE)", "signs": "agree"}, "rates": {"about": "By transition-state theory, at kT/h over the highest in free energy of the top and the two sides, with no tunnelling, diffusion or count of equivalent paths. Where two fragments meet, a constant is per site, and is to be multiplied by both coverages. The adsorbate's atoms vibrate harmonically on a rigid slab, with imaginary modes and those under 50 cm⁻¹ raised to that, which understates the entropy of what is loosely bound.", "°C": [200, 300, 400], "forward": {"rev-vdW-DF2_zero_point_change_to_the_top_eV": 0.0, "rev-vdW-DF2_prefactor_over_the_top_at_300_°C_per_s": "5.9e+12", "log10_rate_constant_per_s": {"rev-vdW-DF2": [1.4, 3.4, 4.8], "r²SCAN+rVV10": [0.9, 3.0, 4.5], "optB88-vdW": [1.7, 3.7, 5.0], "RPBE": [1.9, 3.8, 5.1], "range": [1.0, 0.8, 0.6], "range_without_RPBE": [0.8, 0.7, 0.5]}}, "backward": {"rev-vdW-DF2_zero_point_change_to_the_top_eV": -0.04, "rev-vdW-DF2_prefactor_over_the_top_at_300_°C_per_s": "8.4e+12", "log10_rate_constant_per_s": {"rev-vdW-DF2": [10.8, 11.2, 11.5], "r²SCAN+rVV10": [11.3, 11.6, 11.9], "optB88-vdW": [10.7, 11.1, 11.5], "RPBE": [9.2, 9.9, 10.4], "range": [2.1, 1.7, 1.5], "range_without_RPBE": [0.6, 0.5, 0.4]}}}, "in_rev-vdW-DF2": {"apart": {"MoO2Br2*": "Mo to 4 Mo; Br to 3 Mo; Br to 2 Mo; O to 2 Mo; O to 3 Mo", "BH2*": "B to 4 Mo; H to 1 Mo (×2)", "MoO2Br*": "Mo to 4 Mo; Br to 1 Mo; O to 3 Mo (×2)", "BH2Br*": "B to 3 Mo; H to 1 Mo (×2); Br to 1 Mo"}, "along_the_path": {"before": {"eV_against_the_top_on_the_structures_mesh": -0.86, "parting_Mo1–Br2_Å": 2.66, "forming_Br2–B6_Å": 3.5, "bonded": "Mo to 4 Mo; Br to 2 Mo; Br to 3 Mo; O to 3 Mo (×2); B to 4 Mo; H to 1 Mo (×2)"}, "top": {"eV_against_the_top_on_the_structures_mesh": 0.0, "parting_Mo1–Br2_Å": 3.62, "forming_Br2–B6_Å": 2.26, "bonded": "Mo to 4 Mo; Br to 1 Mo; Br to 3 Mo; O to 3 Mo (×2); B to 3 Mo; H to 1 Mo (×2)"}, "after": {"eV_against_the_top_on_the_structures_mesh": -0.01, "parting_Mo1–Br2_Å": 3.85, "forming_Br2–B6_Å": 2.13, "bonded": "Mo to 4 Mo; Br to 1 Mo; Br to 3 Mo; O to 3 Mo (×2); B to 3 Mo; H to 1 Mo (×2)"}}, "at_the_top": {"bonds_to_the_slab_Å": {"Mo1–Mo(s)": [2.44, 2.47, 2.71, 3.08], "Br2–Mo(s)": [2.7], "Br3–Mo(s)": [2.76, 2.83, 3.09], "O4–Mo(s)": [2.11, 2.11, 2.28], "O5–Mo(s)": [2.12, 2.12, 2.17], "B6–Mo(s)": [2.29, 2.3, 2.36], "H7–Mo(s)": [2.03], "H8–Mo(s)": [2.06]}, "own_bonds_Å": {"Mo1–Br3": 2.74, "Mo1–O4": 2.18, "Mo1–O5": 2.24, "Br2–B6": 2.26, "B6–H7": 1.27, "B6–H8": 1.26}, "bader_charge_e": -2.92, "bader_charges_e": {"Mo1": 0.7, "Br2": -0.45, "Br3": -0.53, "O4": -1.11, "O5": -1.1, "B6": 0.65, "H7": -0.54, "H8": -0.54}, "work_function_eV": {"clean": 4.84, "with_it": 4.49}, "d_band_centre_of_the_bonded_atoms_when_clean_eV": -0.21, "largest_move_of_a_slab_atom_Å": 0.26, "wavenumbers_cm-1": "68i 45 49 60 115 128 134 155 193 209 242 279 337 359 378 438 442 452 584 754 870 1091 2033 2108", "structure_Å": "Mo1 0.00 0.00 1.84; Br2 3.18 1.48 2.75; Br3 1.01 -2.49 2.34; O4 -0.50 2.09 1.45; O5 -2.19 -0.19 1.43; B6 4.85 0.44 1.66; H7 4.71 -0.76 2.03; H8 5.89 1.05 2.07; Mo(s) 1.68 -1.14 0.03; Mo(s) 0.81 1.38 -0.05; Mo(s) -1.03 -1.17 -0.05; Mo(s) -2.10 1.54 0.19; Mo(s) 3.44 1.47 0.06; Mo(s) 2.64 -3.77 0.05; Mo(s) -0.16 -3.68 0.05; Mo(s) -0.24 3.93 0.12; Mo(s) -3.69 -1.10 0.13; Mo(s) 4.48 -1.14 0.05; Mo(s) 6.15 1.51 0.08"}}, "run_times": ["a search for a fragment's poses with the learned potential PET-MAD (69 atoms): 492 s on 16 vCPUs (AMD EPYC).", "a search for a step's saddles with the learned potential PET-MAD (72 atoms): 1,211 s on 16 vCPUs (AMD EPYC).", "rev-vdW-DF2 search for a saddle and its ends in our DFT code, with the learned potential PET-MAD choosing the steps, 2 runs (72 atoms): 2,304 to 2,568 s each on 16 vCPUs (AMD EPYC, Intel Xeon).", "rev-vdW-DF2 relaxation of a slab in our DFT code (64 atoms): 29 s on 16 vCPUs (AMD EPYC).", "rev-vdW-DF2 single point on a slab in our DFT code, with a search for lower electronic states, 3 runs (64 to 72 atoms): 19 to 393 s each on 16 vCPUs (AMD EPYC, Intel Xeon).", "r²SCAN+rVV10 single point on a slab in our DFT code, with a search for lower electronic states, 2 runs (64 to 72 atoms): 123 to 201 s each on 16 vCPUs (AMD EPYC, Intel Xeon).", "optB88-vdW single point on a slab in our DFT code, with a search for lower electronic states, 2 runs (64 to 72 atoms): 37 to 57 s each on 16 vCPUs (AMD EPYC).", "RPBE single point on a slab in our DFT code, with a search for lower electronic states, 2 runs (64 to 72 atoms): 32 to 38 s each on 16 vCPUs (AMD EPYC).", "searches for saddles and their ends with a learned potential, and not DFT (72 atoms): 23 s on one shared H100.", "rev-vdW-DF2 force constants of an adsorbate by finite differences in our DFT code, 2 runs (72 atoms): 261 to 457 s each on 16 vCPUs (AMD EPYC)."]}